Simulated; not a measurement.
{"formula": "Ba6PN2F3", "space_group": "C2/m", "property": "infrared spectrum", "method": {"name": "r²SCAN+rVV10, from the harmonic vibrations at Γ and the Born charges, with the response to a field in r²SCAN", "program": "dft", "known_error": "In our tests of r²SCAN on 200 measured infrared and Raman lines of 41 crystals, half of the frequencies were within 1.6% and nine in ten within 7%, soft ones worst, but no intensity was compared with a measurement."}, "notes": ["By symmetry, the optical modes are 7Ag + 8Bg, seen in Raman spectra alone; and 7Au + 11Bu, seen in infrared spectra alone.", "Only a few kinds of bond are examined in naming a mode's motion, so it may also stretch others.", "The lines are at their harmonic, transverse frequencies, and a negative one is imaginary. Stability away from Γ wasn't calculated. Intensities are areas, averaged over directions and for a mole of the formula as it's written. A relative one has the largest as 100, and is null where symmetry forbids the line. Brackets give the direction of the field that is absorbed. Only the main shares of the kinetic energy are given.", "The remaining notes are on the crystal's structure and ground state.", "The gap in r²SCAN+rVV10 is typically 20 to 30% too narrow, by our tests."], "caution": "Some of these results are doubtful; see the notes after them.", "structure": {"cell": {"a": 7.175, "b": 12.469, "c": 7.025, "beta": 110.8}, "sites": [["Ba", "4i", 0.281, 0, 0.7531], ["Ba", "8j", 0.2325, 0.3162, 0.7658], ["P", "2a", 0, 0, 0], ["N", "4g", 0, 0.3313, 0], ["F", "2d", 0, 0.5, 0.5], ["F", "4h", 0, 0.1622, 0.5]], "relaxed_in": "r²SCAN+rVV10", "starting_structure": "a calculated one from the Alexandria database"}, "values": {"infrared_active_lines": 18, "strongest_line_cm-1": null, "as_calculated_for_the_unstable_structure": {"strongest_line_cm-1": 192, "its_intensity_km_per_mol": 1412, "total_intensity_km_per_mol": 8782, "highest_polar_longitudinal_frequency_cm-1": 382, "lines": [{"frequency_cm-1": -55, "symmetry": "Bu (⊥ b)", "relative_intensity": 56, "raman_active": false, "kinetic_energy": "F 57%, Ba 32%", "motion": "stretches Ba–F"}, {"frequency_cm-1": -9, "symmetry": "Au (∥ b)", "relative_intensity": 75, "raman_active": false, "kinetic_energy": "F 73%, Ba 18%", "motion": "stretches Ba–F"}, {"frequency_cm-1": 12, "symmetry": "Bu (⊥ b)", "relative_intensity": 57, "raman_active": false, "kinetic_energy": "Ba 58%, F 30%", "motion": "stretches Ba–F"}, {"frequency_cm-1": 40, "symmetry": "Bg", "relative_intensity": null, "raman_active": true, "kinetic_energy": "Ba 63%, F 35%", "motion": "stretches Ba–F"}, {"frequency_cm-1": 54, "symmetry": "Ag", "relative_intensity": null, "raman_active": true, "kinetic_energy": "Ba 100%"}, {"frequency_cm-1": 55, "symmetry": "Bg", "relative_intensity": null, "raman_active": true, "kinetic_energy": "Ba 55%, F 41%", "motion": "stretches Ba–F"}, {"frequency_cm-1": 58, "symmetry": "Bu (⊥ b)", "relative_intensity": 1, "raman_active": false, "kinetic_energy": "Ba 93%"}, {"frequency_cm-1": 76, "symmetry": "Au (∥ b)", "relative_intensity": 7, "raman_active": false, "kinetic_energy": "Ba 95%"}, {"frequency_cm-1": 91, "symmetry": "Bg", "relative_intensity": null, "raman_active": true, "kinetic_energy": "Ba 95%"}, {"frequency_cm-1": 98, "symmetry": "Bg", "relative_intensity": null, "raman_active": true, "kinetic_energy": "Ba 93%"}, {"frequency_cm-1": 99, "symmetry": "Ag", "relative_intensity": null, "raman_active": true, "kinetic_energy": "Ba 100%"}, {"frequency_cm-1": 104, "symmetry": "Au (∥ b)", "relative_intensity": 11, "raman_active": false, "kinetic_energy": "Ba 64%, F 29%"}, {"frequency_cm-1": 105, "symmetry": "Ag", "relative_intensity": null, "raman_active": true, "kinetic_energy": "Ba 98%"}, {"frequency_cm-1": 106, "symmetry": "Bu (⊥ b)", "relative_intensity": 6, "raman_active": false, "kinetic_energy": "Ba 62%, F 34%"}, {"frequency_cm-1": 110, "symmetry": "Ag", "relative_intensity": null, "raman_active": true, "kinetic_energy": "Ba 91%"}, {"frequency_cm-1": 114, "symmetry": "Bg", "relative_intensity": null, "raman_active": true, "kinetic_energy": "Ba 85%"}, {"frequency_cm-1": 123, "symmetry": "Bu (⊥ b)", "relative_intensity": 16, "raman_active": false, "kinetic_energy": "F 52%, Ba 47%"}, {"frequency_cm-1": 124, "symmetry": "Au (∥ b)", "relative_intensity": 0, "raman_active": false, "kinetic_energy": "Ba 95%"}, {"frequency_cm-1": 135, "symmetry": "Bg", "relative_intensity": null, "raman_active": true, "kinetic_energy": "N 90%", "motion": "stretches Ba–N"}, {"frequency_cm-1": 141, "symmetry": "Ag", "relative_intensity": null, "raman_active": true, "kinetic_energy": "Ba 76%, F 22%"}, {"frequency_cm-1": 162, "symmetry": "Bu (⊥ b)", "relative_intensity": 49, "raman_active": false, "kinetic_energy": "F 84%", "motion": "stretches Ba–F"}, {"frequency_cm-1": 162, "symmetry": "Au (∥ b)", "relative_intensity": 44, "raman_active": false, "kinetic_energy": "F 63%, Ba 33%", "motion": "stretches Ba–F"}, {"frequency_cm-1": 167, "symmetry": "Ag", "relative_intensity": null, "raman_active": true, "kinetic_energy": "F 61%, Ba 35%", "motion": "stretches Ba–F"}, {"frequency_cm-1": 171, "symmetry": "Bg", "relative_intensity": null, "raman_active": true, "kinetic_energy": "F 95%", "motion": "stretches Ba–F"}, {"frequency_cm-1": 186, "symmetry": "Bu (⊥ b)", "relative_intensity": 46, "raman_active": false, "kinetic_energy": "P 51%, N 34%", "motion": "stretches Ba–N"}, {"frequency_cm-1": 192, "symmetry": "Au (∥ b)", "relative_intensity": 100, "raman_active": false, "kinetic_energy": "N 59%, F 18%, P 18%", "motion": "stretches Ba–N"}, {"frequency_cm-1": 199, "symmetry": "Bu (⊥ b)", "relative_intensity": 39, "raman_active": false, "kinetic_energy": "F 75%", "motion": "stretches Ba–F"}, {"frequency_cm-1": 200, "symmetry": "Bu (⊥ b)", "relative_intensity": 66, "raman_active": false, "kinetic_energy": "P 41%, N 39%", "motion": "stretches Ba–N"}, {"frequency_cm-1": 256, "symmetry": "Bu (⊥ b)", "relative_intensity": 15, "raman_active": false, "kinetic_energy": "P 56%, N 30%", "motion": "stretches Ba–N"}, {"frequency_cm-1": 259, "symmetry": "Au (∥ b)", "relative_intensity": 4, "raman_active": false, "kinetic_energy": "P 67%, N 26%"}, {"frequency_cm-1": 293, "symmetry": "Ag", "relative_intensity": null, "raman_active": true, "kinetic_energy": "N 92%", "motion": "stretches Ba–N"}, {"frequency_cm-1": 310, "symmetry": "Bg", "relative_intensity": null, "raman_active": true, "kinetic_energy": "N 95%", "motion": "stretches Ba–N"}, {"frequency_cm-1": 339, "symmetry": "Bu (⊥ b)", "relative_intensity": 30, "raman_active": false, "kinetic_energy": "N 77%", "motion": "stretches Ba–N"}]}}, "ground_state": {"method": "r²SCAN+rVV10", "program": "dft", "energy_above_hull_meV_per_atom": 61, "magnetic_order": "none"}, "notes_on_the_results": {"notes": ["No line or strength counts as a value, since the structure is unstable.", "The Born charges, as means over directions and each element's atoms, are 2.60 for Ba, −3.17 for P, −3.44 for N and −1.86 for F. A line's dipole needn't follow from the mean Born charges, since their principal values run from −3.72 to −2.20 for P and from −4.22 to −2.18 for N.", "An imaginary frequency means that in r²SCAN+rVV10 the crystal would distort along that vibration. Moving the atoms along the vibration at 55i cm⁻¹ would lower the space group to Cm."]}, "run_times": {"this_property": ["r²SCAN+rVV10 finite-difference Γ-point phonons with their ground state (12 atoms, 100 k-points): 3.1 min on 16 vCPUs (Intel Xeon).", "r²SCAN DFPT permittivity and Born charges with their ground state (12 atoms, 100 k-points, further k-points of its own for the field's response): 57 s on 16 vCPUs (Intel Xeon).", "Together these used 65 vCPU-minutes."]}}